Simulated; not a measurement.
{"formula": "RbHoS2", "space_group": "R-3m", "property": "band gap", "method": {"name": "HSE06, without phonons or spin–orbit coupling", "program": "our DFT code", "known_error": "In our tests on six semiconductors with 4f electrons in the core, HSE06's gap was narrower than the measured one, mostly an edge of absorption, by 0.35 eV on average and by up to 0.6."}, "notes": ["Real 4f levels can lie within the gap, and absorb light below it.", "Coordinates of k are in the reciprocal axes of the conventional cell.", "The remaining notes are on the crystal's structure and ground state.", "Ho is calculated as trivalent, with its 4f electrons held in the core, so their moment and levels are left out. Its PAW file is pslibrary's, regenerated with an added f projector that was set by agreement with VASP."], "values": {"band_gap_eV": 3.21, "gap_type": "indirect", "valence_top_at": "Γ", "conduction_bottom_at": "zone-boundary point k = (0, 0.5, 1)", "least_direct_gap_eV": 3.97, "least_direct_gap_at": "zone-boundary point k = (0, 0.5, 1)"}, "structure": {"cell": {"a": 4.016, "c": 22.819}, "sites": [["Rb", "3a", 0, 0, 0], ["Ho", "3b", 0, 0, 0.5], ["S", "6c", 0, 0, 0.231]], "relaxed_in": "r²SCAN+rVV10", "starting_structure": "a measured one from the Crystallography Open Database"}, "ground_state": {"method": "r²SCAN+rVV10", "program": "our DFT code", "energy_above_hull_meV_per_atom": 0, "band_gap_eV": 2.61, "magnetic_order_without_4f_moments": "none"}, "run_times": {"this_property": ["Our DFT code, HSE06 single point with band energies (4 atoms, 100 k-points, bands at 1 k-point): 15 s on 16 vCPUs (AMD EPYC)."]}}